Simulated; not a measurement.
{"formula": "SrCu3Ru4O12", "space_group": "Im-3", "property": "surface energy and work function", "of": {"face": "(2 1 1)", "terminations": ["O, with O at 0.50 Å beneath it as cut", "O, with O at 0.62 Å beneath it as cut"]}, "method": {"name": "r²SCAN on a slab", "program": "dft", "known_error": "In our r²SCAN tests on four faces of Fe and Ni, work functions were 0.25 to 1.0 eV too low, and Fe's mean surface energy matched measurement; other magnets' are untested."}, "notes": ["Those differ slightly, which adds to the error of any difference between the runs, and can by itself fail a check.", "The slab was started in the crystal's magnetic order, and no other was tried at the face.", "The surface stress is rough: in our test on one face of a metal, it went from 0.8 to 1.9 N/m with the mesh and the thickness.", "The moments are sizes, for each element's outermost atoms, however deep those lie. Each is within a sphere whose radius is about 0.4 of its atom's shortest bond, so a change in that bond at the face changes the value by that alone.", "The cut isn't flat, but goes round some atoms.", "The cut breaks 11.8 Ru–O (2.00 Å), 8.8 Sr–O (2.66 Å) and 2.9 Cu–O (1.92 Å) bonds per nm², for the two new faces together.", "The slab's two sides differ, so its energy and stress are their means, and any pair of numbers is in the order of the terminations.", "The slab is bare and stoichiometric. A learned potential (PET-OMat) chose its cut and starting positions, from which r²SCAN relaxed it, with its middle held. A reconstruction may have been missed, and no other thickness was tried.", "The remaining notes are on the crystal's structure and ground state.", "Without a U, r²SCAN can turn an insulating oxide or halide with moments into a metal.", "r²SCAN can give a metal moments that are too large, or that the real one lacks, and can choose the wrong order."], "caution": "Some of these results are doubtful; see the notes after them.", "values": {"mean_surface_energy_J_per_m2": 1.53, "work_function_eV": [4.18, 5.49], "mean_tensile_surface_stress_averaged_over_directions_N_per_m": 0.7, "outer_atoms_move_out_from_slab_middle_A": [{"O": 0.23}, {"O": -0.12}], "moment_within_spheres_of_topmost_atoms_μB": [{"Ru": {"least": 0.16, "greatest": 0.79}, "Cu": 0.25}, {"Ru": {"least": 0.76, "greatest": 1.12}, "Cu": 0.37}], "their_moment_within_spheres_in_the_crystal_μB": [{"Ru": 0.94, "Cu": 0.41}, {"Ru": 0.94, "Cu": 0.41}]}, "structure": {"cell": {"a": 7.443}, "sites": [["Sr", "2a", 0, 0, 0], ["Cu", "6b", 0, 0.5, 0.5], ["Ru", "8c", 0.25, 0.25, 0.25], ["O", "24g", 0, 0.1751, 0.3113]], "relaxed_in": "r²SCAN", "starting_structure": "a calculated one from the Materials Project", "slab": {"atoms": 80, "thickness_A": 12.2, "surface_cell": {"a": 6.45, "b": 10.53, "gamma": 90.0}}}, "ground_state": {"method": "r²SCAN", "program": "dft", "energy_above_hull_meV_per_atom": 0, "magnetic_order": "ferrimagnetic"}, "notes_on_the_results": {"notes": ["Relaxing moves O atoms by up to 1.9 Å, so the values are of a face that has rearranged, and may no longer end as it was cut.", "The remaining notes are on the crystal's structure and ground state.", "The ground state leaves out spin–orbit coupling, which is strong on Ru, and can change or remove the moments, and with them the order and any gap."]}, "run_times": {"this_property": ["The learned potential PET-OMat, first guess at the structure, which DFT may not use (20 atoms): 11 s on 4 vCPUs (AMD EPYC).", "The learned potential PET-OMat, screening and relaxations of candidate slabs, 4 runs: from 75 s (at most 96 atoms, 1 face) to 3.4 min (at most 137 atoms, 5 faces) on 16 vCPUs, summing to 7.8 min.", "r²SCAN relaxation in a fixed cell (60 atoms, 25 k-points, spin-polarised, cell with vacuum, 7 steps): 8.4 min on 16 vCPUs (AMD EPYC).", "r²SCAN single point (60 atoms, 64 k-points, spin-polarised, cell with vacuum): 45 s on one H100 GPU.", "r²SCAN single point (20 atoms, 1,152 k-points, spin-polarised): 2.2 min on 16 vCPUs (AMD EPYC).", "r²SCAN single point, 2 runs (20 atoms, spin-polarised): 8 s (1,053 k-points) and 12 s (1,188 k-points) on one H100 GPU.", "r²SCAN relaxation in a fixed cell, 3 runs (spin-polarised, cell with vacuum): from 2.0 min (40 atoms, 36 k-points, 5 steps) to 13 min (80 atoms, 24 k-points, 9 steps) on 16 vCPUs (AMD EPYC), summing to 19 min.", "r²SCAN single point, 3 runs (spin-polarised, cell with vacuum): from 2.9 min (40 atoms, 81 k-points) to 10 min (80 atoms, 54 k-points) on 16 vCPUs (AMD EPYC), summing to 19 min.", "Together these used 15 vCPU-hours and 64 s of an H100.", "These runs were for 4 cuts of its faces together."]}}